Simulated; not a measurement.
{"material": "amorphous Ta₈₈Ba₁₂ oxide", "family": "optical oxide films and glasses", "design": {"base": "Ta", "second": "Ba", "second_percent": 12, "third": null, "third_percent": 0, "fourth": null, "fourth_percent": 0}, "nominal_atomic_percent": {"Ba": 3.61, "O": 69.88, "Ta": 26.51}, "method": "One cell of this glass, which learned potentials quenched from the melt and DFT then relaxed. One cell's values scatter about the glass's. Springs kept the hot anions from pairing. So fast a quench leaves more disorder than a real glass has, and the composition may really crystallise or unmix. VASP then calculated the cells in r²SCAN+rVV10 at one k-point, without spin. A cell counts as relaxed if no force is over 0.15 eV/Å. A learned potential proposes how the ions follow a strain or a field, and directions in which it slides are pinned. That can leave one cell's modulus a fifth too high. The moduli are Voigt's averages, an upper bound. Neighbours are counted within 1.32 times the cation's usual distance to its three nearest anions, and their means are over the cations. The mean bond length averages each kind of bond's median. The formation energy is from the elements' crystals and molecules, whose runs had their own cutoff and k-meshes, with no correction. The electrons' responses are plain r²SCAN's. The spectrum is of independent electrons on a finer mesh, with the empty bands raised by HSE06's shift. Tauc's line is fitted where α is 30,000 to 200,000 per cm, and no gap is given where it ends well below the cells' lowest transitions. The index is at 633 nm, from ε∞ in a finite field, with that spectrum's dispersion.", "check_against_measurements": {"summary": "Against measurements on dense films and bulk glasses of oxides and oxynitrides, this method's mean error, and its root-mean-square error in a change, were: density 1% low and 5% (45 cases); Young's modulus 18% low and 21% (29 cases); index 1% high and 3% (34 cases); dielectric constant κ 3% low and 37% (76 cases); Tauc gap 13% low and 23% (31 cases, and 1 with no value). Over amorphous materials of all sorts, they were 1% high and 2% for 50 bond lengths, and 1% high and 13% for 53 coordination numbers. No formation energy or thermal conductivity was compared.", "properties": {"density": {"bar": "met", "least_change_taken_as_resolved": "12%"}, "Young's modulus": {"bar": "missed, with an error in a change of 21% (23% among films), against a bar of 11% and 64% for predicting no change", "least_change_taken_as_resolved": "26%"}, "refractive index": {"bar": "missed, with an error in a change of 4.1% among films, against a bar of 3.5% and 19% for predicting no change", "least_change_taken_as_resolved": "7%"}, "dielectric constant κ": {"bar": "missed, with an error in a change of 37% (45% among films), against a bar of 15% and 90% for predicting no change", "least_change_taken_as_resolved": "57%"}, "Tauc gap": {"bar": "missed, with an error in a change of 23%, against a bar of 9% and 39% for predicting no change", "least_change_taken_as_resolved": "26%"}, "mean bond length": {"bar": "missed, with an error in a change of 2.7% among films, against a bar of 2% and 22% for predicting no change", "least_change_taken_as_resolved": "4%"}, "mean coordination number": {"bar": "missed, with an error in a change of 13% (15% among films), against a bar of 10% and 69% for predicting no change", "least_change_taken_as_resolved": "17%"}}}, "atoms_in_the_cell": {"Ba": 3, "O": 68, "Ta": 26}, "density_g_per_cm3": 7.204, "youngs_modulus_gpa": 70.844, "mean_coordination": 5.69, "mean_bond_length_angstrom": 2.062, "formation_energy_ev_per_atom": -3.062, "static_dielectric_constant": 14.369, "refractive_index": 2.02, "tauc_gap_ev": 4.786, "bulk_modulus_gpa": 51.231, "shear_modulus_gpa": 27.902, "electronic_dielectric_constant": 3.926, "hse06_gap_between_levels_at_gamma_ev": 4.455, "failures": [], "structure_from_the_learned_potential": {"cubic_cell_side_angstrom": 11.347, "positions_angstrom": {"Ba": [[6.572, 8.327, 4.233], [1.959, 4.028, 2.063], [10.714, 7.156, 2.206]], "O": [[4.057, 5.441, 4.525], [3.397, 0.582, 4.896], [10.941, 9.266, 3.998], [8.793, 1.858, 0.993], [10.741, 4.268, 1.61], [5.797, 7.367, 1.771], [7.814, 5.764, 8.837], [7.184, 9.256, 6.937], [0.066, 4.598, 6.517], [0.062, 9.944, 1.33], [9.858, 0.292, 3.017], [8.702, 10.766, 0.243], [5.345, 1.939, 5.875], [3.91, 8.175, 4.046], [1.925, 8.36, 9.693], [8.257, 2.888, 9.786], [10.717, 9.688, 9.98], [7.204, 0.124, 5.161], [4.963, 10.413, 3.943], [6.65, 0.669, 10.754], [7.899, 9.658, 2.568], [1.365, 2.99, 11.121], [4.799, 4.499, 1.849], [4.422, 10.293, 9.341], [6.116, 3.319, 0.031], [9.661, 10.192, 6.317], [2.349, 6.299, 6.565], [4.929, 9.941, 0.512], [1.855, 8.565, 5.361], [9.247, 7.808, 0.173], [0.849, 10.112, 7.586], [4.034, 3.981, 6.971], [2.134, 2.622, 8.411], [10.847, 2.97, 8.594], [2.612, 3.169, 4.726], [5.623, 7.781, 8.149], [8.231, 4.835, 0.653], [4.011, 7.398, 10.731], [6.259, 0.045, 7.673], [1.082, 1.333, 3.06], [1.139, 10.946, 5.16], [11.061, 7.692, 6.692], [7.071, 3.603, 2.397], [9.753, 6.293, 4.504], [4.128, 9.727, 6.443], [2.202, 10.131, 2.958], [8.54, 11.162, 8.939], [7.6, 6.639, 6.111], [7.472, 6.009, 3.154], [8.884, 4.203, 6.435], [10.528, 1.171, 10.336], [1.724, 0.276, 9.97], [9.159, 3.676, 3.756], [1.537, 6.287, 3.514], [6.638, 0.996, 2.608], [4.786, 2.484, 3.524], [0.146, 2.041, 5.805], [0.867, 6.01, 9.06], [4.33, 1.327, 0.911], [1.604, 6.27, 0.535], [3.254, 4.87, 9.804], [4.349, 1.758, 9.561], [8.962, 1.503, 6.897], [5.747, 4.017, 8.911], [6.921, 8.793, 10.359], [8.913, 8.209, 8.645], [6.286, 6.013, 11.075], [6.428, 4.368, 5.114]], "Ta": [[8.884, 9.08, 10.373], [7.448, 7.336, 7.807], [4.884, 0.316, 10.706], [8.68, 1.118, 10.332], [8.046, 11.184, 6.908], [10.219, 2.966, 6.865], [0.855, 2.046, 9.735], [8.293, 11.317, 2.08], [5.55, 0.798, 4.399], [1.695, 1.584, 4.792], [5.552, 2.639, 1.684], [9.106, 3.555, 1.858], [0.649, 6.148, 7.228], [8.401, 5.164, 4.806], [6.486, 5.446, 1.609], [5.493, 8.214, 0.117], [1.053, 9.957, 9.39], [2.776, 6.802, 4.697], [5.343, 9.721, 7.786], [3.093, 9.933, 4.582], [3.861, 3.429, 8.745], [11.337, 9.441, 5.893], [7.108, 4.464, 10.05], [0.304, 10.708, 2.889], [4.74, 3.724, 5.209], [2.345, 6.516, 10.302]]}}, "structure_relaxed_by_dft": {"cubic_cell_side_angstrom": 11.267, "positions_angstrom": {"Ba": [[6.471, 8.174, 4.186], [1.961, 4.074, 2.1], [10.498, 7.135, 2.138]], "O": [[3.956, 5.421, 4.442], [3.395, 0.614, 4.839], [10.882, 9.215, 3.971], [8.826, 1.802, 0.974], [10.674, 4.323, 1.651], [5.808, 7.275, 1.732], [7.831, 5.705, 8.732], [7.104, 9.17, 6.906], [0.026, 4.554, 6.42], [0.029, 9.9, 1.297], [9.783, 0.321, 3.038], [8.597, 10.64, 0.254], [5.28, 1.982, 5.87], [3.846, 8.128, 3.987], [1.938, 8.27, 9.481], [8.244, 2.828, 9.705], [10.672, 9.5, 9.966], [7.177, 0.195, 5.164], [4.97, 10.33, 3.96], [6.61, 0.781, 10.744], [7.91, 9.542, 2.648], [1.378, 2.986, 11.085], [4.774, 4.491, 1.89], [4.286, 10.194, 9.313], [6.005, 3.478, 0.045], [9.554, 10.13, 6.269], [2.304, 6.269, 6.543], [5.129, 9.853, 0.492], [1.834, 8.541, 5.365], [8.862, 7.796, 0.19], [0.785, 10.152, 7.556], [4.018, 4.09, 6.939], [2.168, 2.612, 8.331], [10.808, 3.044, 8.6], [2.589, 3.172, 4.755], [5.472, 7.604, 7.936], [8.212, 4.737, 0.563], [3.973, 7.404, 10.713], [6.182, 0.009, 7.708], [1.059, 1.374, 3.05], [1.163, 10.89, 5.132], [10.98, 7.663, 6.677], [7.063, 3.512, 2.331], [9.729, 6.209, 4.49], [4.061, 9.69, 6.428], [2.205, 10.102, 2.914], [8.459, 10.935, 8.953], [7.575, 6.575, 6.046], [7.553, 5.901, 3.025], [8.755, 4.129, 6.419], [10.499, 1.081, 10.157], [1.774, 0.279, 9.966], [9.101, 3.555, 3.763], [1.417, 6.295, 3.504], [6.574, 0.961, 2.588], [4.755, 2.492, 3.487], [0.095, 1.976, 5.818], [0.851, 5.884, 9.028], [4.271, 1.3, 0.915], [1.551, 6.285, 0.533], [3.311, 4.842, 9.798], [4.35, 1.74, 9.491], [8.892, 1.471, 7.053], [5.805, 3.91, 8.775], [6.788, 8.737, 9.901], [8.93, 8.082, 8.505], [6.328, 6.059, 10.915], [6.358, 4.416, 5.004]], "Ta": [[8.778, 9.026, 10.174], [7.37, 7.282, 7.73], [4.857, 0.297, 10.644], [8.648, 1.06, 10.284], [7.947, 11.1, 6.904], [10.133, 2.95, 6.884], [0.903, 2.048, 9.676], [8.23, 11.199, 2.095], [5.503, 0.82, 4.397], [1.656, 1.586, 4.796], [5.506, 2.609, 1.663], [9.078, 3.503, 1.855], [0.602, 6.082, 7.2], [8.356, 5.088, 4.765], [6.465, 5.376, 1.515], [5.566, 8.086, 0.031], [1.066, 9.897, 9.346], [2.683, 6.787, 4.67], [5.252, 9.576, 7.797], [3.082, 9.889, 4.557], [3.897, 3.431, 8.692], [11.242, 9.393, 5.881], [7.145, 4.414, 9.93], [0.305, 10.66, 2.86], [4.667, 3.748, 5.176], [2.324, 6.474, 10.223]]}}, "run_times": ["melt and quench on the learned potential PET-MAD-S 1.6 (with VASP's single points, to correct its pressure), 6 runs (97 to 99 atoms): 5,496 to 9,521 s each on 4 vCPUs (AMD EPYC, Intel Xeon).", "r²SCAN+rVV10 relaxation in VASP, 6 runs (97 to 99 atoms): 676 to 3,163 s each on 16 vCPUs (AMD EPYC, Intel Xeon).", "r²SCAN response to a field in VASP, 4 runs (97 to 99 atoms): 1,337 to 3,499 s each on 16 vCPUs (AMD EPYC, Intel Xeon).", "r²SCAN+rVV10 force constants in VASP, 4 runs (97 to 99 atoms): 675 to 1,229 s each on 16 vCPUs (AMD EPYC, Intel Xeon).", "r²SCAN+rVV10 elastic constants in VASP, 6 runs (97 to 99 atoms): 897 to 1,403 s each on 16 vCPUs (AMD EPYC, Intel Xeon).", "HSE06 levels in VASP, 4 runs (97 to 99 atoms): 279 to 482 s each on 16 vCPUs (AMD EPYC, Intel Xeon).", "r²SCAN optical spectrum in VASP, 4 runs (97 to 99 atoms): 706 to 987 s each on 16 vCPUs (AMD EPYC)."]}